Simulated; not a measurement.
{"formula": "ZnS", "space_group": "P3m1", "property": "spin–orbit splittings at the band edges", "method": {"name": "r²SCAN with spin–orbit coupling", "program": "dft", "known_error": "In our tests on 11 semiconductors with no atom heavier than tellurium, r²SCAN's split-off energies were typically 5% under the measured ones (in Carrier and Wei, arXiv:cond-mat/0403409), while its gaps are usually too narrow, and its spin splittings have had only one test against measurement (Sakano et al., arXiv:1205.3005)."}, "notes": ["The bands, and so the gap, were made self-consistent with spin–orbit coupling, with no atom moved.", "The remaining notes are on the crystal's structure and ground state.", "The gap in r²SCAN is typically 20 to 30% too narrow, by our tests."], "values": {"r²SCAN_gap_without_the_coupling_eV": 2.72, "r²SCAN_gap_with_the_coupling_eV": 2.71, "valence_top_at": "Γ", "conduction_bottom_at": "Γ", "valence_spin_splitting_meV": 0, "valence_spin_splitting_coefficient_α_eV_Å": "under 0.05", "conduction_spin_splitting_meV": 0, "conduction_spin_splitting_coefficient_α_eV_Å": "under 0.05"}, "measured": ["Measured on ZnS (F-43m): band gap 3.7 eV (295 K, optical transmission).", "Measured on ZnS (phase not stated): band gap 3.68 eV (bulk, approximate value).", "Measured on ZnS (β (cubic)): band gap 3.6 eV (direct)."], "structure": {"cell": {"a": 3.81, "c": 62.288}, "sites": [["Zn", "1a", 0, 0, 0], ["Zn", "1a", 0, 0, 0.1001], ["Zn", "1a", 0, 0, 0.2001], ["Zn", "1a", 0, 0, 0.3501], ["Zn", "1a", 0, 0, 0.5001], ["Zn", "1a", 0, 0, 0.6501], ["Zn", "1a", 0, 0, 0.8], ["Zn", "1b", "1/3", "2/3", 0.1501], ["Zn", "1b", "1/3", "2/3", 0.3], ["Zn", "1b", "1/3", "2/3", 0.4001], ["Zn", "1b", "1/3", "2/3", 0.6], ["Zn", "1b", "1/3", "2/3", 0.7001], ["Zn", "1b", "1/3", "2/3", 0.85], ["Zn", "1b", "1/3", "2/3", 0.9501], ["Zn", "1c", "2/3", "1/3", 0.05], ["Zn", "1c", "2/3", "1/3", 0.2501], ["Zn", "1c", "2/3", "1/3", 0.45], ["Zn", "1c", "2/3", "1/3", 0.5501], ["Zn", "1c", "2/3", "1/3", 0.7501], ["Zn", "1c", "2/3", "1/3", 0.9], ["S", "1a", 0, 0, 0.0626], ["S", "1a", 0, 0, 0.1627], ["S", "1a", 0, 0, 0.3125], ["S", "1a", 0, 0, 0.4625], ["S", "1a", 0, 0, 0.6126], ["S", "1a", 0, 0, 0.7626], ["S", "1a", 0, 0, 0.9625], ["S", "1b", "1/3", "2/3", 0.1126], ["S", "1b", "1/3", "2/3", 0.2626], ["S", "1b", "1/3", "2/3", 0.3626], ["S", "1b", "1/3", "2/3", 0.5626], ["S", "1b", "1/3", "2/3", 0.6627], ["S", "1b", "1/3", "2/3", 0.8125], ["S", "1b", "1/3", "2/3", 0.9126], ["S", "1c", "2/3", "1/3", 0.0125], ["S", "1c", "2/3", "1/3", 0.2126], ["S", "1c", "2/3", "1/3", 0.4126], ["S", "1c", "2/3", "1/3", 0.5126], ["S", "1c", "2/3", "1/3", 0.7126], ["S", "1c", "2/3", "1/3", 0.8625]], "relaxed_in": "r²SCAN", "starting_structure": "a measured one from the Crystallography Open Database"}, "ground_state": {"method": "r²SCAN", "program": "dft", "energy_above_hull_meV_per_atom": 0, "magnetic_order": "none"}, "notes_on_the_results": {"notes": ["Without the coupling, the conduction edge at Γ has three levels within 195 meV. With it, the second pair of levels there lies 179 meV higher than the first, and the third 195 meV higher. The closest fit to one threefold level has a split-off energy of under 1 meV. That doesn't count as a value, since unrelated levels can fit so small an energy by chance.", "Without the coupling, the valence edge isn't a threefold level that lies clear of the other bands, so it gets no split-off energy.", "Spins at the valence edge: the band's two branches lie within 1 meV of each other. Near Γ they have no splitting that is linear in k, or one with a coefficient under 0.05 eV Å.", "Spins at the conduction edge: the band's two branches lie within 1 meV of each other. Near Γ they have no splitting that is linear in k, or one with a coefficient under 0.05 eV Å."]}, "run_times": {"this_property": ["r²SCAN+SOC single point with band energies (40 atoms, 36 k-points, with a search for the band edges over many further k-points): 5.9 min on 16 vCPUs (Intel Xeon)."]}}